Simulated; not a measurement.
{"formula": "Li2AcReN4", "space_group": "Pmn2_1", "property": "orbital make-up of the electronic states", "method": {"name": "r²SCAN, with Löwdin's projections of the states", "program": "our DFT code", "known_error": "In our tests on 61 crystals, our DFT code and VASP agreed within 0.05 eV on a centre and 1 point on a share nine times in ten, but another choice of orbitals often changes a share by 10 to 60% of itself, and typically moves a centre by 0.1 eV, or by 0.3 for an early metal's d and 0.7 for a metal's p."}, "notes": ["Our DFT code projects the states on free atoms' orbitals, made orthogonal by Löwdin's method, and our own script averages over energy, so counts and shares are approximate.", "A shell's centre is the mean energy of the middle 80% of its filled states, over all its element's atoms, and its marks are the means around their 10% and 90% points. Its count includes its share of the bonds, so a formally empty shell has one too.", "What a shell has below the lowest energy that is counted, as in the 2s bands of N, O and F, is left out, so its count can be short.", "Energies are from the valence-band top, and states are counted down to −12 eV. A shell may have gaps between its marks, so its centre is a mean and needn't be a level. Weight in a distant band can pull a mark far out, and the centre too.", "The shares of the highest filled and the lowest empty state are means over any states that are degenerate with them. Those within 0.3 eV can differ, since a flatter band nearby can outweigh that state.", "The rest of the states lies in shells that aren't named, such as most elements' outer s, or in no orbital, as between the atoms. Most metals' empty p shells aren't projected on, so their neighbours' counts and shares take in part of that weight.", "The d shell of Ac is wide enough to take in part of the neighbours' states, so its weight in the filled states can be too high.", "The f shell of Ac is empty in the free atom, so its count is mixed in from other states, and its weight in the filled states depends much on the projection.", "r²SCAN puts the empty f levels of Ac too low, so their share of the lowest empty states can be too high.", "These states are calculated without spin–orbit coupling, which would split Re 5d.", "The remaining notes are on the crystal's structure and ground state.", "The gap in r²SCAN is typically 20 to 30% too narrow, by our tests."], "values": {"filled_shells": {"Ac 6d": {"electrons_per_atom": 1.3, "centre_eV": -2.68, "lower_mark_eV": -4.5, "upper_mark_eV": -0.9}, "Ac 5f": {"electrons_per_atom": 0.4, "centre_eV": -2.04, "lower_mark_eV": -4.3, "upper_mark_eV": -0.5}, "Re 5d": {"electrons_per_atom": 4.2, "centre_eV": -4.19, "lower_mark_eV": -4.7, "upper_mark_eV": -3.2}, "N 2p": {"electrons_per_atom": 4.1, "centre_eV": -2.19, "lower_mark_eV": -4.4, "upper_mark_eV": -0.5}}, "shares_within_0.3_eV_of_the_valence_band_top_percent": {"N 2p": 91, "Ac 5f": 3, "Ac 6d": 1, "Re 5d": 1, "the rest": 4}, "shares_within_0.3_eV_of_the_conduction_band_bottom_percent": {"Re 5d": 42, "N 2p": 27, "Ac 6d": 17, "Ac 5f": 3, "the rest": 10}, "shares_of_the_highest_filled_state_percent": {"N 2p": 93, "Ac 5f": 3, "Re 5d": 1, "the rest": 3}, "shares_of_the_lowest_empty_state_percent": {"Re 5d": 44, "N 2p": 24, "Ac 6d": 21, "Ac 5f": 2, "the rest": 9}}, "structure": {"cell": {"a": 7.808, "b": 5.278, "c": 5.324}, "sites": [["Li", "4b", 0.2438, 0.2024, 0], ["Ac", "2a", 0, 0.2336, 0.497], ["Re", "2a", 0, 0.7059, 0.0062], ["N", "2a", 0, 0.3632, 0.9696], ["N", "2a", 0, 0.7485, 0.3448], ["N", "4b", 0.1887, 0.8445, 0.8638]], "relaxed_in": "r²SCAN", "starting_structure": "a calculated one from the Alexandria database"}, "ground_state": {"method": "r²SCAN", "program": "our DFT code", "energy_above_hull_meV_per_atom": 0, "magnetic_order": "none"}, "run_times": {"this_property": ["Our DFT code, r²SCAN single point with density of states (16 atoms, 100 k-points, 847-point k-mesh for the density of states): 82 s on 16 vCPUs (Intel Xeon)."]}}